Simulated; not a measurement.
{"formula": "HfZn22", "space_group": "Fd-3m", "property": "orbital make-up of the electronic states", "method": {"name": "r²SCAN, with Löwdin's projections of the states", "program": "our DFT code", "known_error": "In our tests on 61 crystals, our DFT code and VASP agreed within 0.05 eV on a centre and 1 point on a share nine times in ten, but another choice of orbitals often changes a share by 10 to 60% of itself, and typically moves a centre by 0.1 eV, or by 0.3 for an early metal's d and 0.7 for a metal's p."}, "notes": ["Our DFT code projects the states on free atoms' orbitals, made orthogonal by Löwdin's method, and our own script averages over energy, so counts and shares are approximate.", "A shell's centre is the mean energy of the middle 80% of its filled states, over all its element's atoms, and its marks are the means around their 10% and 90% points. Its count includes its share of the bonds, so a formally empty shell has one too.", "In our tests against measurement (in arXiv:1505.05245 and arXiv:2007.11150), r²SCAN put the d states of Zn and Cd 1.6 to 3.2 eV too high.", "Energies are from the Fermi level, and states are counted down to −17 eV. A shell may have gaps between its marks, so its centre is a mean and needn't be a level. Weight in a distant band can pull a mark far out, and the centre too.", "Densities of states are of both spins, and are converged to about 5%, except beside narrow peaks and in dips. Those at the Fermi level are averaged over about 0.1 eV, so beside a steep edge they take in its tail.", "These states are calculated without spin–orbit coupling, which would split Hf 5d."], "caution": "Some of these results are doubtful; see the notes after them.", "structure": {"origin_choice": 2, "cell": {"a": 13.895}, "sites": [["Hf", "8a", 0.125, 0.125, 0.125], ["Zn", "16c", 0, 0, 0], ["Zn", "16d", 0.5, 0.5, 0.5], ["Zn", "48f", 0.4854, 0.125, 0.125], ["Zn", "96g", 0.0617, 0.0617, 0.319]], "relaxed_in": "r²SCAN", "starting_structure": "a calculated one from the Materials Project"}, "values": {"filled_shells": {"Hf 5d": {"electrons_per_atom": 4.3, "centre_eV": -2.09, "lower_mark_eV": -6.3, "upper_mark_eV": -0.4}, "Zn 3d": {"electrons_per_atom": 10.0, "centre_eV": -7.99, "lower_mark_eV": -8.8, "upper_mark_eV": -7.3}}, "states_at_the_fermi_level_per_eV_per_atom": 0.15, "mean_states_per_eV_per_atom_in_ranges_from_the_fermi_level": {"−1.5 to 0 eV": 0.27, "−0.3 to 0 eV": 0.22, "0 to 0.3 eV": 0.15, "0 to 1.5 eV": 0.23}, "shares_at_the_fermi_level_percent": {"Hf 5d": 17, "Zn 3d": 3, "the rest": 80}, "states_at_the_fermi_level_per_eV_per_atom_of_its_element": {"Hf 5d": 0.61, "Zn 3d": 0.004}}, "ground_state": {"method": "r²SCAN", "program": "our DFT code", "energy_above_hull_meV_per_atom": 2, "magnetic_order": "none"}, "notes_on_the_results": {"notes": ["Within 1.5 eV of the Fermi level the density of states, per eV and atom and averaged over about 0.1 eV, is highest (0.32) at the upper end of that range. Within 1.5 eV of the Fermi level it is lowest (0.13) at +0.15 eV.", "The rest of the states lies in shells that aren't named, such as most elements' outer s, or in no orbital, as between the atoms. At the Fermi level it is so large that the named shells are a poor description. Most metals' empty p shells aren't projected on, so their neighbours' counts and shares take in part of that weight."]}, "run_times": {"this_property": ["Our DFT code, r²SCAN single point with density of states (46 atoms, 5×5×5 k-mesh, 8×8×8 k-mesh for the density of states): 79 s on 16 vCPUs (AMD EPYC)."]}}